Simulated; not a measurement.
{"formula": "K2NiRh2O6", "space_group": "C2/m", "property": "magnetic ordering temperature, exchange couplings and magnons", "method": {"name": "r²SCAN+U (U = 2.4 eV on Ni) fit to collinear orders' energies, with a classical Monte Carlo", "program": "The DFT code and UppASD 6.0.2", "known_error": "On oxides and fluorides with a U it was mostly too low, and came within a quarter of the measured ordering temperature for 7 of 9 in our first test but only 1 of 11 in a second, where it gave 0.1 to 2 times the measured one, and it was far too high for a ferromagnetic iodide."}, "notes": ["These values belong to the calculated collinear order, which may well not be the real one, and another order would have others.", "The couplings are from the energies of collinear orders, with the relaxed crystal held. 25 runs were made, in cells of up to 22 atoms. The k-meshes have 64 to 180 points. The order's distortion, which is averaged out of the structure, is left out of these runs too. It lowers the calculated order, so the model can understate that order's stability and its ordering temperature.", "The Curie–Weiss temperature is much rougher than an ordering temperature, and can have the wrong sign where couplings compete.", "A coupling's neighbours are the number of such pairs that an atom of its first site has, on average.", "With a U the couplings and magnons may still be too strong. Classical spins order too low, which can hide that in the temperature.", "The remaining notes are on the crystal's structure and ground state.", "r²SCAN+U can choose the wrong magnetic order, or give one to a crystal that really has none."], "caution": "Some of these results are doubtful; see the notes after them.", "values": {"curie_temperature_K": null, "mean_field_temperature_K": null, "curie_weiss_temperature_K": 9.5, "model_keeps_the_order": null, "magnon_bandwidth_meV": null, "mean_spins_with_what_they_induce_μB": {"Ni": 2.0, "Rh": 1.0}, "chief_couplings": [{"pair": "Ni–Rh", "distance_Å": 3.04, "neighbours": 4, "spins": "opposed", "J_meV": -9.4}, {"pair": "Ni–Rh", "distance_Å": 3.09, "neighbours": 2, "spins": "opposed", "J_meV": 5.6}, {"pair": "Ni–Rh", "distance_Å": 6.11, "neighbours": 4, "spins": "opposed", "J_meV": 2.6}, {"pair": "Rh–Rh", "distance_Å": 3.05, "neighbours": 1, "spins": "parallel", "J_meV": 6.6}, {"pair": "Rh–Rh", "distance_Å": 3.07, "neighbours": 2, "spins": "parallel", "J_meV": 11.0}, {"pair": "Rh–Rh", "distance_Å": 5.27, "neighbours": 2, "spins": "parallel", "J_meV": 1.8}, {"pair": "Rh–Rh", "distance_Å": 5.32, "neighbours": 4, "spins": "parallel", "J_meV": 3.1}, {"pair": "Rh–Rh", "distance_Å": 6.09, "neighbours": 2, "spins": "parallel", "J_meV": 7.4}, {"pair": "Ni–Ni", "distance_Å": 5.27, "neighbours": 2, "spins": "parallel", "J_meV": -5.2}]}, "structure": {"cell": {"a": 5.27, "b": 9.236, "c": 6.239, "beta": 105.89}, "sites": [["K", "4g", 0, 0.1642, 0], ["Ni", "2c", 0, 0, 0.5], ["Rh", "4h", 0, 0.335, 0.5], ["O", "4i", 0.29, 0, 0.3301], ["O", "8j", 0.2236, 0.168, 0.6655]], "relaxed_in": "r²SCAN+U (U = 2.4 eV on Ni)", "starting_structure": "a guess, made by putting other elements into another crystal's structure, and relaxing or resizing it with learned potentials"}, "ground_state": {"method": "r²SCAN+U", "program": "dft", "energy_above_hull_meV_per_atom": 14, "magnetic_order": "ferrimagnetic"}, "notes_on_the_results": {"notes": ["They are fitted to E = −Σ J e·e over pairs of unit vectors, so a positive J favours parallel spins. There are 16 couplings, out to 7.0 Å, which take in those of longer bonds. Of the couplings, 7 are too small to tell from none, and taken as none. The fit has no separate term for 4 bonds within that reach, the shortest at 6.14 Å, so their couplings are either missing or taken in by others. The fit misses the energies by 1.2 meV per spin, where those energies span 49 meV per spin. So large a misfit could hide weak couplings that matter, so the results are rough.", "All of one atom's couplings add up to: Ni +5.57, Rh +67.5 meV. In such a sum each counts as positive where it favours this order. In the model, parallel spins lie 11 meV per spin above this order, with the structure held.", "Cooled in UppASD, the model ends in a spiral or canted state, 0.41 meV per spin below this order. That gain is 1.7% of the cooled state's energy. In that state the Ni–Rh pairs at 3.09 Å that are opposed in this order have a mean cosine of −0.38, and the Ni–Rh pairs at 6.11 Å that are opposed in this order have a mean cosine of −0.38. The gain is under twice what the fit misses its own energies by, so it doesn't show which state is really lower.", "In a classical Monte Carlo (UppASD) the cooled state orders at 115 K, against 237 K in mean field. Since that state isn't the collinear order that was calculated, neither of its temperatures is given as a value. In one direction its order has next to no stiffness, since its layers or chains are hardly coupled or since couplings cancel, and a lone layer or chain of such spins never quite orders. So the Monte Carlo's figure is only an estimate: the temperature at which the order spreads across the finite sample that was simulated, or across one of its layers. Whether and where the real crystal orders would depend on its anisotropy and on quantum fluctuations, which are left out.", "With the same couplings, quantum spins that all had one S would have mean-field and Curie–Weiss temperatures (S + 1)/S times as large as these classical ones. But the model's moments differ in size, and if the real spins do too, no such factor holds.", "The remaining notes are on the crystal's structure and ground state.", "A distortion to a lower symmetry strains the crystal by up to 1.1% and shifts atoms by up to 0.06 Å, which is averaged out in the structure that is given.", "The crystal has moments on Rh, which has no U, and in our tests on such compounds so narrow a gap in r²SCAN+U was typically a seventh of HSE06's.", "The ground state leaves out spin–orbit coupling, which is strong on Rh, and can change or remove the moments, and with them the order and any gap."]}, "run_times": {"this_property": ["r²SCAN+U single point, 23 runs (22 atoms, spin-polarised): from 18 s to 81 s (both of those: 72 k-points) on 16 vCPUs (Intel Xeon), summing to 14 min.", "r²SCAN+U single point, 2 runs (11 atoms, 180 k-points, spin-polarised): 64 s to 2.1 min each on 4 vCPUs (Intel Xeon).", "UppASD, classical Heisenberg Monte Carlo temperature scan with the model's ground state (6 spins and 44 couplings per cell, supercells of some thousands of spins): 58 s on 16 vCPUs (AMD EPYC).", "Together these used 4.3 vCPU-hours."]}}